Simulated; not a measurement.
{"formula": "CrRh2Zn", "space_group": "Fm-3m", "property": "magnetic ground state among collinear orders", "method": {"name": "r²SCAN", "program": "dft", "known_error": "On metals of V to Ni other than oxides and halides in our tests, it told rightly whether a magnet has a net moment or is an antiferromagnet in 82 of 96, made strong magnets' net moments 14% too large on average, and gave moments to 13 of 22 that have no magnetic order. Its competing phases and elements may have used any of our builds. Put on one zero, their energies agreed within 0.13 meV per atom in nine of ten, but about one magnetic run in fifty ended in another state."}, "notes": ["The moments are spins alone, and a site's is that within a sphere whose radius is about 0.4 of its atom's shortest bond.", "Plain r²SCAN's moments in the antiferromagnetic metals that we tested were about right where the measured ones are large, but 1 to 2 μB too high where those are about 2 μB or less. Plain r²SCAN also gives moments, small or large, to many metals that have no magnetic order."], "caution": "Some of these results are doubtful; see the notes after them.", "values": {"magnetic_order": "antiferromagnetic", "kind_of_order_is_decided_in_this_method": true, "net_moment_μB_per_formula_unit": 0.0, "site_moments_μB": {"Cr": [2.62, -2.62]}, "list_of_orders": [{"order": "the ground state's order (spins opposed in 2/3 of the Cr–Cr pairs at 4.23 Å and 1/3 at 5.98 Å)", "energy_meV_per_magnetic_atom": -81}, {"order": "spins opposed in half of the Cr–Cr pairs at 4.23 Å and all at 5.98 Å", "energy_meV_per_magnetic_atom": -73}, {"order": "spins opposed in 2/3 of the Cr–Cr pairs at 4.23 Å and none at 5.98 Å", "energy_meV_per_magnetic_atom": -60}, {"order": "parallel spins", "energy_meV_per_magnetic_atom": 0}]}, "structure": {"cell": {"a": 5.983}, "sites": [["Cr", "4a", 0, 0, 0], ["Rh", "8c", 0.25, 0.25, 0.25], ["Zn", "4b", 0.5, 0.5, 0.5]], "relaxed_in": "r²SCAN", "starting_structure": "a calculated one from the Alexandria database"}, "ground_state": {"method": "r²SCAN", "program": "dft", "energy_above_hull_meV_per_atom": 0}, "notes_on_the_results": {"notes": ["By their coarse meshes of k-points, the list's energies can be several meV off.", "Spins are opposed in 2/3 of the Cr–Cr pairs at 4.23 Å and in 1/3 at 5.98 Å.", "This is the lowest state found from five collinear starts. The list's distances and energies, per Cr, are from rougher runs with fewer k-points, on the structure relaxed from parallel spins. With the two compared states relaxed and with the full k-points, this state lies 85 meV per Cr below parallel spins. The list leaves out the state without moments, which lies at +1198."]}}